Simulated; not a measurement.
{"formula": "V4Zn2CN", "space_group": "P-3m1", "property": "magnetic moments under pressure", "method": {"name": "r²SCAN, from cells of slightly less and more volume with the shape and atoms relaxed, at 0 K", "program": "dft", "known_error": "In our tests of r²SCAN on three strongly magnetic metals, the net moment's fall with pressure was within 12% of the measured one in two of them, but three times too small in YFe₂, and in 29 crystals whose d ln m/d ln V was 1 or more, another meta-GGA found no magnetic order in half, and typically differed by a factor of two in the rest."}, "caution": "The crystal's structure or ground state is in some doubt; see the notes after the results.", "structure": {"cell": {"a": 2.887, "c": 12.966}, "sites": [["V", "2d", "1/3", "2/3", 0.0847], ["V", "2d", "1/3", "2/3", 0.4169], ["Zn", "2d", "1/3", "2/3", 0.7487], ["C", "1a", 0, 0, 0], ["N", "1b", 0, 0, 0.5]], "relaxed_in": "r²SCAN", "starting_structure": "a calculated one from the Open Quantum Materials Database"}, "values": {"log_moment_slope_with_log_volume": 7.1, "hydrostatic_bulk_modulus_GPa": 170}, "ground_state": {"method": "r²SCAN", "program": "dft", "energy_above_hull_meV_per_atom": 55, "magnetic_order": "antiferromagnetic"}, "notes_on_the_results": {"notes": ["With 2% less and more volume (steps of 0.02 in ln V), and the shape and atoms relaxed, in the same magnetic order, the pressure changes by +3.58 and −3.22 GPa, which is a bulk modulus of 170 GPa. Each 1% of volume changes a by 0.31% and c by 0.38%.", "The integral of the spin density's size, which is 0.26 μB per atom, changes by −13.68% when squeezed and by +14.73% when stretched, so d ln m/d ln V is 7.10.", "The remaining notes are on the crystal's structure and ground state.", "DFT often gives a metal weak moments that the real one lacks, so this one's may not be real."]}, "run_times": {"this_property": ["r²SCAN relaxation in a fixed cell, 7 runs (16 atoms, 440 k-points, spin-polarised): from 41 s to 72 s (both of those: 3 steps) on 16 vCPUs, summing to 6.3 min."]}}